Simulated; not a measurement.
{"formula": "Hf3Zn3N", "space_group": "Fd-3m", "property": "dilute substitutional solute", "of": {"solute": "Co"}, "method": {"name": "r²SCAN supercell, relaxed in a fixed cell and corrected for its strain", "program": "dft", "known_error": "In pure non-magnetic metals, plain r²SCAN missed 22 measured heats of solution by 0.13 eV on average and up to 0.5, 32 changes of volume by 0.6 Å³ and up to 3.8, with transition metals' the worst, and 18 bindings with a vacancy by 0.07 eV and up to 0.2, and all three heats at saturation were 0.3 to 0.7 eV too high; no compound was checked."}, "notes": ["One atom of Co took the place of one of Zn or Hf or N in a supercell of 56 atoms that repeats every 8.4 Å, and the atoms were relaxed in the fixed cell. Each of four unlike sites was calculated.", "An element's sites are numbered in the order in which the structure lists them.", "The values leave out spin–orbit coupling."], "caution": "Some of these results are doubtful; see the notes after them.", "values": {"replaces": "Zn", "site": ["Zn", "32e", 0.2065, 0.2065, 0.2065], "heat_of_solution_from_its_element_eV": -0.2, "chemical_potential_of_the_replaced_atom_for_that_heat_from_its_element_eV": -0.34, "heat_of_solution_at_saturation_eV": 0.15, "change_of_volume_Å3_per_solute_atom": -2.5, "solute_moment_μB": 1.1}, "structure": {"origin_choice": 2, "cell": {"a": 11.941}, "sites": [["Hf", "48f", 0.4385, 0.125, 0.125], ["Zn", "16c", 0, 0, 0], ["Zn", "32e", 0.2065, 0.2065, 0.2065], ["N", "16d", 0.5, 0.5, 0.5]], "relaxed_in": "r²SCAN", "starting_structure": "a calculated one from the Materials Project"}, "ground_state": {"method": "r²SCAN", "program": "dft", "energy_above_hull_meV_per_atom": 0, "magnetic_order": "none"}, "notes_on_the_results": {"notes": ["Its heat of solution on Zn2 is −0.20 eV, counted from ferromagnetic fcc Co (space group Fm-3m, lower in r²SCAN than its usual form), so dissolving it gives off heat. That is for the growth of the host that favours the solute most, with a chemical potential, counted from the element at 0 K, of −0.34 eV for Zn, in equilibrium with solid Hf₃ZnN from the Materials Project. The heat would be 0.00 eV on Zn1, 1.05 eV on Hf and 1.06 eV on N, in the growth that favours each. So those differences needn't be site preferences. The Co prefers the site of Zn2 to that of N by 1.22 eV where the host is grown poorest in Zn, the site of Zn2 to that of Hf by 0.99 eV where it is poorest in Hf, and the site of Zn2 to that of N by 1.26 eV where it is poorest in N. At saturation the heat on Zn2 is 0.15 eV, with chemical potentials, counted from the elements at 0 K, of −0.11 eV for Co and −0.10 eV for Zn, in equilibrium with solid CoHf₂N₂ from our own calculations, solid HfCoZn from Alexandria and solid HfCo from the Materials Project. That heat depends on how stable solid CoHf₂N₂ and solid HfCoZn really are, for which only a predicted structure was used. The higher the heat at saturation, the less dissolves. r²SCAN puts the magnetic metal Co too low in energy beside many of its compounds, so a heat that is counted from it may be some tenths of an eV too high, above all where the solute loses its moment.", "With the Co on Zn2, relaxing moves the nearest atoms: 6 Zn by 0.03 Å inwards; 3 Hf by 0.05 Å inwards. The Co ends 0.21 Å off the site, and as nearest neighbours has 6 Zn at 2.62 to 2.90 Å and 6 Hf at 2.64 to 3.01 Å. By the cell's stress and the host's bulk modulus, each atom of Co would shrink the crystal by 2.5 Å³, or 17% of a mean atom's volume. The Co has a moment of 1.05 μB. A real solute's may fluctuate or be screened, which this calculation can't show, and its size and heat depend on it. The cell has a net moment of 1.65 μB, along the solute's.", "On Zn1 the Co would change the volume by −4.1 Å³, has a moment of 1.16 μB, and has 6 Zn at 2.53 Å and 6 Hf at 3.02 Å. On Hf it would change the volume by −5.0 Å³, has a moment of 1.63 μB, and has 2 N at 2.11 Å. On N it would change the volume by +12.7 Å³, has next to no moment, and has 6 Hf at 2.32 to 2.52 Å.", "No site between the atoms was calculated. Each cell was relaxed again after the Co had been pushed 0.3 Å off its place, so that no symmetry could hold it. That lowered the cell's energy by 0.11 eV for the lone Co on N, and the results above are for that form. A lower form may still have been missed. Zero-point motion and the entropy of vibrations are left out."]}, "run_times": {"this_property": ["Choice of a supercell: 2 s on 16 vCPUs (AMD EPYC).", "r²SCAN single point, 13 runs: from 18 s (28 atoms, 400 k-points) to 15 min (56 atoms, 200 k-points, spin-polarised) on 16 vCPUs (AMD EPYC), summing to 57 min.", "r²SCAN relaxation in a fixed cell, 20 runs (56 atoms, 25 k-points): from 33 s (4 steps) to 7.7 min (spin-polarised, 6 steps) on 16 vCPUs (AMD EPYC), summing to 53 min.", "Together these used 29 vCPU-hours.", "Its runs, timed or not, include those on the perfect crystal, but not any shared ones behind its elements' energies and its competing phases."]}}